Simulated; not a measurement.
{"formula": "GaHfSbO6", "space_group": "P4_2nm", "property": "piezoelectric response", "method": {"name": "r²SCAN, from the Berry phases and stresses of strained cells, the Born charges and the vibrations at Γ, at 0 K", "program": "dft", "known_error": "In our tests of r²SCAN on three crystals like wurtzite, d₃₃ was 2 to 20% from the measured one, and a soft crystal's coefficients, or those whose electrons' and atoms' parts largely cancel, can be much further off."}, "notes": ["The coefficients are the independent ones of one domain, in Voigt's notation, with x along a and y in the plane of a and b. e is for a held strain, and d for a free crystal. Both change sign in the inverted crystal.", "The values leave out spin–orbit coupling.", "The remaining notes are on the crystal's structure and ground state.", "The gap in r²SCAN is typically 20 to 30% too narrow, by our tests."], "caution": "Some of these results are doubtful; see the notes after them.", "values": {"largest_longitudinal_e_C_per_m2": 0.31, "largest_longitudinal_d_pC_per_N": 1.3, "largest_shear_d_pC_per_N": 2.9, "size_of_hydrostatic_d_pC_per_N": 0.8, "largest_longitudinal_g_mV_m_per_N": 9.1, "largest_thickness_coupling_k2_percent": 0.2, "largest_shear_thickness_coupling_k2_percent": 0.6, "largest_clamped_film_e31f_C_per_m2": 0.39, "largest_harvesting_figure_GPa": 1.1, "e_C_per_m2": {"e15": -0.31, "e31": -0.24, "e33": 0.1}, "d_pC_per_N": {"d15": -2.9, "d31": -0.8, "d33": 0.8}, "elastic_constants_GPa": {"C11": 281, "C12": 180, "C13": 152, "C33": 444, "C44": 106, "C66": 205}}, "structure": {"cell": {"a": 4.693, "c": 9.307}, "sites": [["Ga", "2a", 0, 0, 0], ["Hf", "2a", 0, 0, 0.3317], ["Sb", "2a", 0, 0, 0.6669], ["O", "4c", 0.1878, 0.1878, 0.8328], ["O", "4c", 0.1988, 0.1988, 0.5064], ["O", "4c", 0.2002, 0.2002, 0.1621]], "relaxed_in": "r²SCAN", "starting_structure": "a calculated one from the Alexandria database"}, "ground_state": {"method": "r²SCAN", "program": "dft", "energy_above_hull_meV_per_atom": 35, "magnetic_order": "none"}, "notes_on_the_results": {"notes": ["The longitudinal e is largest in size along any direction 57° from c, at −0.31 C/m². Of that, −0.01 comes from the electrons with the atoms held, and −0.30 from the atoms' shifts, to which the vibration at 174 cm⁻¹ (52% Hf, 24% O, 15% Sb and 10% Ga, by kinetic energy) gives −0.17.", "A plate's most nearly longitudinal thickness vibration has a coupling k² of up to 0.2%, with the plate's normal along (x, y, z) = (0.88, 0.00, 0.48). Along it, the static permittivity with the cell held is 15.9, and the stiffness against stretching is 319 GPa. A shear thickness vibration's k² is up to 0.6%, with the normal along any direction normal to c. Its motion is along (x, y, z) = (0.00, 0.00, 1.00) if the normal lies along x, with an e of 0.31 C/m² in size and a stiffness at zero field of 106 GPa. The static permittivity along that normal is 16.3.", "In a film that its substrate holds in the plane, the transverse coefficient e₃₁,f, which is the charge on its faces for a stretch in the plane, is up to 0.39 C/m² in size, with the film's normal along (x, y, z) = (0.88, 0.00, 0.47). With that normal, e₃₁,f is +0.39 C/m² for a stretch along (x, y, z) = (−0.47, 0.00, 0.88), against +0.04 for one across that. Of the +0.39, +0.01 comes from the electrons with the atoms held, and +0.38 from the atoms' shifts, to which the vibration at 174 cm⁻¹ (52% Hf, 24% O, 15% Sb and 10% Ga, by kinetic energy) gives +0.26. The harvesting figure e₃₁,f²/ε is up to 1.1 GPa, with the normal along (x, y, z) = (0.88, 0.00, 0.47), where the film's relative permittivity is 15.9.", "In size, the largest longitudinal d is 1.3 pC/N, along any direction 58° from c. The largest voltage coefficient g of a plate with electrodes on its faces, which is d over the free crystal's permittivity, both along its normal, is 9.1 mV m/N, along any direction 57° from c. The largest shear coefficient of any cut is 2.9 pC/N in size, with the field along any direction normal to c, and the shear in a plane that contains the field. The hydrostatic coefficient, which is the polarisation that an equal pressure on all sides gives, is 0.8 pC/N in size. For a field along the polar axis, in whichever sense gives the larger result, the least of the three principal strain coefficients is −0.8 pC/N. That is no further from zero than its error of 0.8 pC/N, so its sign isn't settled."]}, "run_times": {"this_property": ["r²SCAN DFPT Γ-point phonons, permittivity and Born charges with their ground state (18 atoms, 75 k-points, further k-points of its own for the field's response): 76 s on 16 vCPUs (Intel Xeon).", "r²SCAN single point with Berry-phase polarisation, 5 runs (18 atoms, 108 k-points): 15 to 24 s each on 4 vCPUs (AMD EPYC), summing to 99 s.", "Together these used 27 vCPU-minutes."]}}